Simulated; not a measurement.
{"formula": "CrNiRhPt", "space_group": "Pmmm", "property": "magnetocrystalline anisotropy and orbital moments", "method": {"name": "r²SCAN with spin–orbit coupling, in the projected form, by second variation, summed by tetrahedra", "program": "dft", "known_error": "On 20 ferromagnetic metals in our tests, given their measured structures and orders, it had the measured easy direction for 16 and the anisotropy constant within a factor of two for 10, but another order can reverse its sign. r²SCAN has no unique form for spins that can tilt. On 60 random magnets with small cells, in the DFT code but with smearing, older PAW data and coarser k-meshes, the spin–orbit part in its multicollinear form, which we trust less, differed from the projected form's by a median of 21%, and had the other sign for 6. In the projected form, second variation came within 10% of self-consistent runs for 56 of the 58 of those that had both."}, "notes": ["In the calculated order, spins are opposed in all of the Cr–Ni pairs at 2.70 Å and in none of the Cr–Cr pairs at 3.63 Å. The real crystal's pattern can be another.", "The anisotropy field is 2K/M, the magnetic hardness is √(K/μ₀M²), and the bound on the energy product is for a coercivity as large as that field.", "With so heavy an element, second variation can be a third off a self-consistent result.", "The anisotropy is for 0 K, and includes the dipolar energy. We haven't tested the orbital moments against measurements.", "The remaining notes are on the crystal's structure and ground state.", "r²SCAN puts the magnetic metals Cr, Fe and Co too low in energy beside many of their compounds, so one that has been made can seem unstable, most of all where that element is among its competing phases.", "r²SCAN can give a metal moments that are too large, or that the real one lacks, and can choose the wrong order."], "structure": {"cell": {"a": 3.627, "b": 3.794, "c": 3.855}, "sites": [["Cr", "1a", 0, 0, 0], ["Ni", "1g", 0, 0.5, 0.5], ["Rh", "1f", 0.5, 0.5, 0], ["Pt", "1d", 0.5, 0, 0.5]], "relaxed_in": "r²SCAN", "starting_structure": "a calculated one from the Alexandria database"}, "values": {"anisotropy_constant_MJ_per_m3": 2.88, "anisotropy_energy_meV_per_magnetic_atom": 0.48, "easy_axis": "b", "hard_axis": "a", "direction_is_clear_of_the_k_point_error": true, "anisotropy_field_T": 23, "magnetic_hardness_parameter": 5.98, "bound_on_the_energy_product_kJ_per_m3": 20, "spin_magnetisation_T": 0.32, "orbital_moments_μB": {"spins along b": {"Cr": 0.037, "Ni": 0.044, "Rh": 0.058, "Pt": 0.095}, "spins along c": {"Cr": 0.024, "Ni": 0.032, "Rh": 0.06, "Pt": 0.093}}}, "ground_state": {"method": "r²SCAN", "program": "dft", "energy_above_hull_meV_per_atom": 41, "magnetic_order": "ferrimagnetic"}, "notes_on_the_results": {"notes": ["Spin–orbit coupling is added to the collinear state by second variation. In r²SCAN the spin moments within atomic spheres are Cr 2.84, Ni −0.86, Rh −0.53, Pt −0.22 μB. The magnetic atoms are taken to be those of Cr and Ni.", "The easiest direction is b. Spins along c cost 0.48 meV per magnetic atom more, and along a, the hardest, 1.32. The barrier between the first two is K = 2.88 MJ/m³, to within about 0.19 from the k-points and how they are summed.", "In meV per magnetic atom, the energy along c less that along b is made of +0.48 from spin–orbit coupling in second variation with smearing, +0.00 from removing the smearing and −0.01 from the dipolar fields between the atoms (without a sample's shape). Half the change in each element's spin–orbit energy is Cr −0.05, Ni +0.01, Rh −0.10, Pt +0.56. That splits what two elements cause together equally between them, and would add up to the first part if second order were exact.", "Orbital moments are means over a site's atoms, projected on orthogonalised (Löwdin) atomic orbitals, in second variation, and positive where parallel to the atom's spin.", "The dipolar part is summed over the spin density of the run without spin–orbit coupling. It leaves out each atom's field on itself, taking an atom to be all the points that lie nearest to it.", "In its projected form, r²SCAN sees the spin density only along the direction that is being tested, so a tilt of the spins away from that direction has no exchange field.", "The finest k-mesh has 18,522 points. The directions' energies are summed on it by tetrahedra, which have no smearing but converge more slowly with the k-mesh. The density, the spin and orbital moments and the elements' shares have a Gaussian smearing of 0.1 eV. The PAW data and the cutoff, of 627 eV, are the defaults of the DFT code."]}, "run_times": {"this_property": ["r²SCAN single point (4 atoms, 686 k-points, spin-polarised): 28 s on 4 vCPUs (Intel Xeon).", "NumPy and SciPy, dipolar sum over the spin density: 2 s on 4 vCPUs (Intel Xeon).", "r²SCAN single point with force-theorem magnetic anisotropy, continued from the converged state, 2 runs (4 atoms, 686 k-points, spin-polarised): 3.5 min (5,488-point k-mesh for the non-self-consistent bands) and 7.7 min (18,522-point k-mesh for the non-self-consistent bands) on 4 vCPUs (Intel Xeon).", "Together these used 47 vCPU-minutes."]}}